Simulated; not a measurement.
{"subject": "α-Ga₂O₃ with Ge on 3.12% of the Ga sites (1.3×10²¹ cm⁻³)", "series": ["Dopants on 3.12% of the Ga sites of α-Ga₂O₃ (1.3×10²¹ cm⁻³)", "Ge on Ga in α-Ga₂O₃"], "host": {"name": "α-Ga₂O₃", "space_group": "R-3c", "conventional_vectors_ang": {"a": [4.986, 0.0, 0.0], "b": [-2.493, 4.318, 0.0], "c": [0.0, 0.0, 13.444]}, "about": "Its lattice was relaxed beforehand in our DFT code, with r²SCAN.", "conduction_edge_at": "Γ", "valence_edge_at": "0.45 of the way from Γ to X"}, "cell": {"about": "One neutral dopant in a periodic cell with the undoped lattice, so the dopants form an ordered array, all of them substitutional, with no pairs, clusters or compensating defects. It doesn't show whether so much can be dissolved, or how much of it would be active in a real sample. In particular, one neutral dopant can't form a negative DX centre by taking another's electron.", "formula": "Ga31O48Ge", "nearest_dopants_apart_ang": 10.0, "vectors_ang": [[4.986, 8.635, 0.0], [4.986, -8.635, 0.0], [-4.986, -2.878, -8.962]]}, "structure": {"method": "r²SCAN in VASP 6.6.1 (our patched build), on a k-mesh of 3×3×3, through Γ, with our own optimiser. PBEsol first relaxed 6 starts with no symmetry in a cell of 80 atoms: the dopant on its site, with its neighbours moved out or in, with a bond broken in either of two ways, and shaken. r²SCAN then relaxed the lowest few there, each with the symmetry that it nearly had, and the best once more with no symmetry and a bond stretched. A form with less symmetry is taken only if it's lower by about 0.03 eV. In r²SCAN, a dopant whose valence differs from the replaced atom's began with a moment, and unless one is given lost it, or was lower without it. A hybrid's own relaxation, which wasn't run, might trap a carrier that this leaves free.", "site": "Ga site, beside 6 O", "point_group": "3", "keeps_the_site's_symmetry": true, "dopant's_move_ang": 0.06, "bonds_ang": ["O 1.873", "O 1.873", "O 1.873", "O 1.989", "O 1.989", "O 1.989"], "the_replaced_atom's_bonds_ang": ["O 1.927", "O 1.927", "O 1.927", "O 2.071", "O 2.071", "O 2.071"], "atoms_near_the_dopant_ang": ["Ge 0.000 0.000 0.000", "O -1.665 0.106 -0.852", "O 0.924 1.389 -0.852", "O 0.741 -1.495 -0.852", "O -0.746 1.281 1.327", "O 1.482 0.005 1.327", "O -0.736 -1.286 1.327", "Ga 0.000 0.000 2.842", "Ga 2.518 1.450 0.529", "Ga -2.515 1.456 0.529", "Ga -0.003 -2.906 0.529", "Ga -2.487 -1.445 -1.716", "Ga -0.008 2.876 -1.716", "Ga 2.495 -1.431 -1.716", "O -1.502 -2.881 -0.889", "O -1.743 2.741 -0.889", "O 3.246 0.139 -0.889", "O 1.738 -0.124 -3.127", "O -0.761 1.567 -3.127", "O -0.977 -1.443 -3.127", "Ga -2.502 -1.436 2.177", "Ga 0.008 2.885 2.177", "Ga 2.495 -1.449 2.177", "Ga 2.513 1.434 -2.323", "Ga -2.499 1.459 -2.323", "Ga -0.014 -2.893 -2.323", "O -3.468 0.002 1.347", "O 1.735 3.002 1.347", "O 1.732 -3.004 1.347", "Ga 0.000 0.000 -3.951", "O 0.981 -1.448 3.593", "O 0.764 1.573 3.593", "O -1.744 -0.125 3.593"]}, "lattice_strain": {"method": "r²SCAN in VASP 6.6.1 (our patched build): the doped cell's stress, less the undoped cell's and corrected for the plane waves' cutoff and the forces left on its atoms, over the host's stiffness. This is the strain that would free the cell, to first order, averaged over the dopant's orientations. It includes the free carriers' own effect. The bands below are at the undoped lattice, and the gap's further change is the undoped host's under this strain, in r²SCAN.", "known_error": "Against measured lattices, for 17 dopants in Si, Ge, diamond, GaAs, GaSb and two oxides, the median error in the strain over the dopants' density was 0.25 Å³, or 9%, with every sign right, which passed our check. In those oxides, Nb's in SrTiO₃ was 1% too large, and Sn's in In₂O₃ 37% too small. It has no layered host.", "mean_linear_strain_percent": 0.223, "by_axis_percent": {"across c": 0.235, "along c": 0.198}, "linear_strain_over_the_dopants'_density_ang3": 1.72, "gap's_further_change_eV": -0.075}, "bands": {"method": "Each method is a self-consistent run in VASP 6.6.1 (our patched build) on the structure above, with a Gaussian smearing of 0.08 eV and no spin–orbit coupling. Our own script unfolds its orbitals by projecting them on the host's Bloch states. A doped cell's band edge is where most of the weight of the host's edge state has gone, so the dopant's own states may lie in the gap beyond it. Where the dopant splits degenerate states, an edge or valley is the mean of those that fold onto one k-point of the cell. Changes are from the same cell with no dopant, and an edge's own shift is against the mean potential at the cores of the host's atoms beyond the dopant's neighbours. A share on an atom is that of the weight within all the atoms' spheres. Carriers count as free where over half of their orbital (or 35%, if that gives a whole number of them) lies on the host's few states nearest the edge, or nearly all on its nearest dozen, and the edge itself holds some. Two filled orbitals that share one such state evenly count as one. The plane waves reach 430 eV, with the PAW files Ga_d_GW, Ge_d_GW and O_GW. The undoped host's Fermi surface for that many carriers comes from fine k-meshes of its primitive cell, in the same method, at 0 K, and gives the rigid bands' values. The unfolded band's shift and slope at one pair of k-points then give the values with the dopant, and those with the same carriers in a uniform background in its place. Those points lie away from the array's Bragg planes, on HSE06's surface for the nearest of 0.5, 1, 2 or 3 carriers in the cell. An ordered array also slows an orbital just by mixing in the host's states that it folds nearby, as a random alloy wouldn't. So the slope is divided by that which the same mixture of up to 14 of the nearest would have in the rigid bands. The Fermi level and the edges keep the array's repulsion between those states, except among nearly level ones, whose mean is taken. The optical mass is ne²/ε₀ωp², with ωp unscreened, so a measured plasma edge lies lower by about √ε∞. It has no enhancement by phonons. None of these functionals has the carriers' dynamical screening, which narrows a real doped crystal's gap, and only the hybrid has part of their exchange. The array folds host states near the conduction edge onto each other, and the dopant's self-consistent potential mixes them. The scattering potential is the root-mean-square matrix element between those that first become nearly level, about 1.31 eV from the edge and 0.70 Å⁻¹ apart, times the cell's volume. Where a second band is nearly level at the same wavevector, the mean includes the element with it too, which may be zero by symmetry. In the Born approximation the rate of scattering between them goes as its square. It isn't a mobility, and says nothing of scattering between other states. It's left out where the dopant mixes them strongly with further levels.", "known_error": "The masses missed our check against measured plasma energies: for 10 pairs of host and dopant, HSE06's median error was 32%, and the meta-GGAs' 19 to 34%. In HSE06, Mo in In₂O₃ got no mass, and counts as a miss. P in Ge was within 1%, Sn in In₂O₃ about 10% too light, C in GaAs 45% too heavy, and Nb in SrTiO₃ 65% too light. Two labs' masses for Al in ZnO themselves differ by a factor of 1.8. The rise of the absorption edge, or of the Fermi level over the valence edge, missed our check: for 10 donors in oxides and GaN, HSE06's was always above the measured one, by a median of 0.24 eV, or 82%, and the meta-GGAs' by 0.23 to 0.29 eV. It had the right order in 39 of the 41 pairs of one lab's samples that differ by over 0.05 eV. The gap's narrowing by carriers missed our check: for Si in β-Ga₂O₃ and Zn in GaAs, HSE06 gave only about 12% of that inferred from measurements, and the meta-GGAs about 5%. In our tests on F in ZnO and Al in Si, a cutoff of 620 eV with finer grids moved the meta-GGAs' change of gap, Fermi level and mass by at most 1%. For Al in 54 atoms of Si, a finer k-mesh moved HSE06's by 3%, 1% and under 1%. The array's shape matters. For 147 dopants in two shapes of cell, scaled to one concentration, r²SCAN's change of gap differed by a median of 0.012 eV (28% of it), and for one in ten by over 0.04 eV, or more than its own size. Between two shapes of cell, for 120 donors and acceptors in r²SCAN, the dopant's effect on the Fermi level differed by a median of 0.006 eV (2% of its depth), and for one in ten by over 0.04 eV (9%). Its effect on the mass differed by under 4% of the mass for nine in ten.", "HSE06, a screened hybrid": {"k_mesh": "2×2×2, shifted off Γ", "spin": "It was run without spin.", "outcome": "Each dopant gives 1 free electron to the host's conduction band, or 1.3×10²¹ cm⁻³.", "undoped_gap_eV": 4.616, "gap_change_eV": -0.22, "conduction_edge": {"shift_eV": -0.26, "weight_kept_percent": 98, "on_the_dopant_percent": 3.9}, "valence_edge": {"shift_eV": -0.04, "weight_kept_percent": 98, "on_the_dopant_percent": 0.0}, "free_electrons": {"with_the_dopant": {"fermi_level_above_the_conduction_edge_eV": 1.321, "fermi_level_above_the_valence_edge_eV": 5.717, "optical_mass_in_electron_masses": 0.412, "unscreened_plasma_energy_eV": 2.08}, "undoped_in_a_uniform_background": {"gap_change_eV": -0.138, "fermi_level_above_the_conduction_edge_eV": 1.335, "optical_mass_in_electron_masses": 0.411, "unscreened_plasma_energy_eV": 2.09}, "undoped_with_rigid_bands": {"fermi_level_above_the_conduction_edge_eV": 1.294, "optical_mass_in_electron_masses": 0.422, "optical_mass_by_axis": {"across c": 0.414, "along c": 0.439}, "unscreened_plasma_energy_eV": 2.06, "states_at_the_fermi_level_per_eV_cm3": 1.9e+21}}, "band_at_the_fermi_surface": {"slope_over_the_undoped_band's": 1.02, "with_only_the_seven_nearest_put_down_to_the_array": 1.02, "with_the_array's_own_slowing": 1.0, "weight_kept_percent": 95, "on_the_dopant_percent": 5.4, "mostly_in_its_shell": "s", "on_the_replaced_atom_when_undoped_percent": 1.6}, "scattering_potential_for_electrons_eV_ang3": 69.0}, "r²SCAN, a meta-GGA": {"k_mesh": "3×3×3, through Γ", "spin": "It was run without spin.", "outcome": "Each dopant gives 1 free electron to the host's conduction band, or 1.3×10²¹ cm⁻³.", "undoped_gap_eV": 3.513, "gap_change_eV": -0.101, "conduction_edge": {"shift_eV": -0.141, "weight_kept_percent": 98, "on_the_dopant_percent": 3.7}, "valence_edge": {"shift_eV": -0.04, "weight_kept_percent": 98, "on_the_dopant_percent": 0.0}, "free_electrons": {"with_the_dopant": {"fermi_level_above_the_conduction_edge_eV": 1.271, "fermi_level_above_the_valence_edge_eV": 4.683, "optical_mass_in_electron_masses": 0.439, "unscreened_plasma_energy_eV": 2.02}, "undoped_in_a_uniform_background": {"gap_change_eV": -0.018, "fermi_level_above_the_conduction_edge_eV": 1.284, "optical_mass_in_electron_masses": 0.437, "unscreened_plasma_energy_eV": 2.02}, "undoped_with_rigid_bands": {"fermi_level_above_the_conduction_edge_eV": 1.28, "optical_mass_in_electron_masses": 0.438, "optical_mass_by_axis": {"across c": 0.43, "along c": 0.454}, "unscreened_plasma_energy_eV": 2.02, "states_at_the_fermi_level_per_eV_cm3": 2e+21}, "rigid_bands'_change_with_spin_orbit_coupling": {"fermi_level's_depth_eV": 0.0, "optical_mass_percent": 0}}, "band_at_the_fermi_surface": {"slope_over_the_undoped_band's": 1.0, "with_only_the_seven_nearest_put_down_to_the_array": 0.99, "with_the_array's_own_slowing": 0.97, "weight_kept_percent": 95, "on_the_dopant_percent": 5.4, "mostly_in_its_shell": "s", "on_the_replaced_atom_when_undoped_percent": 1.6}, "scattering_potential_for_electrons_eV_ang3": 63.0}, "TASK, a meta-GGA made for band gaps": {"k_mesh": "3×3×3, through Γ", "spin": "It was run without spin.", "outcome": "Each dopant gives 1 free electron to the host's conduction band, or 1.3×10²¹ cm⁻³.", "undoped_gap_eV": 4.579, "gap_change_eV": -0.131, "conduction_edge": {"shift_eV": -0.171, "weight_kept_percent": 98, "on_the_dopant_percent": 4.3}, "valence_edge": {"shift_eV": -0.039, "weight_kept_percent": 98, "on_the_dopant_percent": 0.0}, "free_electrons": {"with_the_dopant": {"fermi_level_above_the_conduction_edge_eV": 1.19, "fermi_level_above_the_valence_edge_eV": 5.637, "optical_mass_in_electron_masses": 0.449, "unscreened_plasma_energy_eV": 2.0}, "undoped_in_a_uniform_background": {"gap_change_eV": -0.036, "fermi_level_above_the_conduction_edge_eV": 1.214, "optical_mass_in_electron_masses": 0.445, "unscreened_plasma_energy_eV": 2.0}, "undoped_with_rigid_bands": {"fermi_level_above_the_conduction_edge_eV": 1.208, "optical_mass_in_electron_masses": 0.446, "optical_mass_by_axis": {"across c": 0.438, "along c": 0.465}, "unscreened_plasma_energy_eV": 2.0, "states_at_the_fermi_level_per_eV_cm3": 2e+21}}, "band_at_the_fermi_surface": {"slope_over_the_undoped_band's": 0.99, "with_only_the_seven_nearest_put_down_to_the_array": 0.98, "with_the_array's_own_slowing": 0.95, "weight_kept_percent": 93, "on_the_dopant_percent": 7.0, "mostly_in_its_shell": "s", "on_the_replaced_atom_when_undoped_percent": 1.7}, "scattering_potential_for_electrons_eV_ang3": 79.0}, "LAK, a meta-GGA made for gaps and bonding": {"k_mesh": "3×3×3, through Γ", "spin": "It was run without spin.", "outcome": "Each dopant gives 1 free electron to the host's conduction band, or 1.3×10²¹ cm⁻³.", "undoped_gap_eV": 3.834, "gap_change_eV": -0.099, "conduction_edge": {"shift_eV": -0.139, "weight_kept_percent": 98, "on_the_dopant_percent": 3.7}, "valence_edge": {"shift_eV": -0.04, "weight_kept_percent": 98, "on_the_dopant_percent": 0.0}, "free_electrons": {"with_the_dopant": {"fermi_level_above_the_conduction_edge_eV": 1.25, "fermi_level_above_the_valence_edge_eV": 4.984, "optical_mass_in_electron_masses": 0.438, "unscreened_plasma_energy_eV": 2.02}, "undoped_in_a_uniform_background": {"gap_change_eV": -0.014, "fermi_level_above_the_conduction_edge_eV": 1.261, "optical_mass_in_electron_masses": 0.437, "unscreened_plasma_energy_eV": 2.02}, "undoped_with_rigid_bands": {"fermi_level_above_the_conduction_edge_eV": 1.258, "optical_mass_in_electron_masses": 0.438, "optical_mass_by_axis": {"across c": 0.43, "along c": 0.455}, "unscreened_plasma_energy_eV": 2.02, "states_at_the_fermi_level_per_eV_cm3": 2e+21}}, "band_at_the_fermi_surface": {"slope_over_the_undoped_band's": 1.0, "with_only_the_seven_nearest_put_down_to_the_array": 0.99, "with_the_array's_own_slowing": 0.97, "weight_kept_percent": 95, "on_the_dopant_percent": 5.2, "mostly_in_its_shell": "s", "on_the_replaced_atom_when_undoped_percent": 1.7}, "scattering_potential_for_electrons_eV_ang3": 62.0}, "agreement": "The methods agree on the number of free carriers. At the undoped lattice the gap narrows in HSE06, r²SCAN, TASK and LAK. Against the rigid bands', the optical mass changes by no more than 8% in HSE06, r²SCAN, TASK and LAK."}, "run_times": ["PBEsol relaxation of a doped cell in VASP, 6 runs (80 atoms): 240 to 740 s each on 8 vCPUs (AMD EPYC, Intel Xeon).", "r²SCAN relaxation of a doped cell in VASP, 2 runs (80 atoms): 2,235 to 3,510 s each on 32 vCPUs (AMD EPYC, Intel Xeon).", "r²SCAN bands of the doped cell in VASP (80 atoms): 585 s on 32 vCPUs (AMD EPYC).", "r²SCAN bands of the undoped cell in VASP (80 atoms): 609 s on 32 vCPUs (AMD EPYC).", "r²SCAN bands of the undoped cell with carriers in a uniform background in VASP (80 atoms): 519 s on 32 vCPUs (Intel Xeon).", "TASK bands of the doped cell in VASP (80 atoms): 623 s on 32 vCPUs (AMD EPYC).", "TASK bands of the undoped cell in VASP (80 atoms): 518 s on 32 vCPUs (AMD EPYC).", "TASK bands of the undoped cell with carriers in a uniform background in VASP (80 atoms): 908 s on 32 vCPUs (AMD EPYC).", "LAK bands of the doped cell in VASP (80 atoms): 672 s on 32 vCPUs (AMD EPYC).", "LAK bands of the undoped cell in VASP (80 atoms): 775 s on 32 vCPUs (Intel Xeon).", "LAK bands of the undoped cell with carriers in a uniform background in VASP (80 atoms): 551 s on 32 vCPUs (AMD EPYC).", "HSE06 bands of the doped cell in VASP (80 atoms): 6,297 s on 32 vCPUs (AMD EPYC).", "HSE06 bands of the undoped cell in VASP (80 atoms): 6,828 s on 32 vCPUs (AMD EPYC).", "HSE06 bands of the undoped cell with carriers in a uniform background in VASP (80 atoms): 6,782 s on 32 vCPUs (Intel Xeon).", "r²SCAN stress of the doped cell in VASP (80 atoms): 1,049 s on 16 vCPUs (AMD EPYC).", "r²SCAN stress of the undoped cell in VASP (80 atoms): 972 s on 16 vCPUs (AMD EPYC)."]}